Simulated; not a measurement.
{"formula": "CsSbTe2", "space_group": "P2_1/c", "property": "electric field gradients and quadrupole couplings", "method": {"name": "r²SCAN+rVV10", "program": "dft", "known_error": "In our tests on 74 crystals, 83 quadrupole couplings of various elements lay typically 10% from the measured ones, and within 25% four times in five, though small ones can be far off."}, "notes": ["The gradients are for atoms at rest. Vzz is the tensor's principal value of largest size. A coupling is the size of eQVzz/h, for the isotope's tabulated quadrupole moment Q (Stone, IAEA, INDC(NDS)-0833, 2021). A site's number counts its element's sites in the structure's order.", "Spin–orbit coupling is left out, which can move the gradients at and beside Sb and Te. In our tests it moved some heavy elements' by next to nothing, and Bi's in Bi₂Se₃ by over half.", "The remaining notes are on the crystal's structure and ground state.", "Without spin–orbit coupling, a narrow gap in r²SCAN+rVV10 of a compound of Sb, Te, Hg or Tl can be too wide as well as too narrow."], "caution": "Some of these results are doubtful; see the notes after them.", "structure": {"cell": {"a": 7.777, "b": 10.88, "c": 8.012, "beta": 102.61}, "sites": [["Cs", "4e", 0.1783, 0.0532, 0.2808], ["Sb", "4e", 0.4116, 0.6702, 0.3688], ["Te", "4e", 0.1586, 0.7533, 0.5398], ["Te", "4e", 0.3269, 0.0761, 0.7919]], "relaxed_in": "r²SCAN+rVV10", "starting_structure": "a guess, made by putting other elements into another crystal's structure, and relaxing or resizing it with learned potentials"}, "values": {"sites": {"Cs": {"Vzz_1e21_V_per_m2": 2.99, "asymmetry": 0.43, "isotope": "133Cs", "quadrupole_coupling_size_MHz": 0.248, "highest_NQR_line_MHz": 0.052}, "Sb": {"Vzz_1e21_V_per_m2": -16.2, "asymmetry": 0.77, "Vzz_axis": "at 50° to its shortest bond (to Te)", "isotope": "121Sb", "quadrupole_coupling_size_MHz": 213, "highest_NQR_line_MHz": 58.5}, "Te1": {"Vzz_1e21_V_per_m2": -48.3, "asymmetry": 0.9}, "Te2": {"Vzz_1e21_V_per_m2": 44.5, "asymmetry": 0.58}}}, "ground_state": {"method": "r²SCAN+rVV10", "program": "dft", "energy_above_hull_meV_per_atom": 0, "magnetic_order": "none"}, "notes_on_the_results": {"notes": ["By Löwdin's projections, Sb's p orbital along the axis of Vzz holds 1.04 electrons, and the two across it 0.88 each on average. These counts move charge from anions to cations, so they compare only between sites with like neighbours, and to about 0.03 electron. In our tests an imbalance of under 0.2 electron followed the gradient poorly.", "Where the asymmetry is near 1, Vzz's sign and axis say little."]}, "run_times": {"this_property": ["r²SCAN+rVV10 single point with electric field gradients (16 atoms, 60 k-points): 33 s on 16 vCPUs (Intel Xeon).", "r²SCAN+rVV10 single point (16 atoms, 60 k-points): 45 s on 16 vCPUs (Intel Xeon).", "Together these used 21 vCPU-minutes."]}}